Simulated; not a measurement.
{"property": "core-level binding energies and their shifts (XPS)", "surface": "bare NiSi(010), in the setting Pnma, whose b is the shortest axis", "species": "BH3 (borane), adsorbed whole. Its B is bonded to 2 Ni and 1 Si of the surface; 1 of its H is bonded to 1 Ni of the surface.", "structure_from": "r²SCAN+rVV10 in our DFT code relaxed it, after a search with a learned potential. It's the lowest structure found in which the adsorbate stays whole, and its reactions, which may lead lower, weren't searched for. In that functional it lies at -2.05 eV from the clean slab and the free adsorbate.", "series": ["Core levels after adsorption of compounds of B on bare NiSi(010), in the setting Pnma, whose b is the shortest axis, changing the ligands", "Core levels after adsorption of the compounds MH3 on bare NiSi(010), in the setting Pnma, whose b is the shortest axis, changing the central atom M", "Core levels after adsorption of BH3 on bare silicides and aluminides, changing the compound"], "slab": "The slab was cut from the bulk crystal, with 5 atomic layers. The lowest 2 are held at the bulk's places. Here its cell has 40 Ni, 40 Si, B and 3 H in all, on 1.13 nm², which makes 0.89 of the added species per nm². This five-layer slab takes a (1×2) distortion of up to 0.5 Å, which is calculated and not a measured one, and an adsorbate can change it. The clean face is metastable, as a rearranged form of a slab of 80 atoms lies about 0.1 eV lower in r²SCAN+rVV10.", "definition": "A binding energy is the energy that takes one electron out of that atom's core shell, with the other electrons relaxed and the nuclei held, as in the main line of an X-ray photoelectron spectrum (XPS). It counts from the Fermi level. For a shift from a gas, the clean face's work function is added. A shift is this line less the other, so that a positive one is a higher binding energy. Its initial-state part is the change in the depth of the shell's Kohn–Sham level without a hole, and its final-state part is the rest, which is negative where the hole is better screened. Satellites, multiplets and vibrations are left out.", "method": "Plane-wave PAW DFT in VASP 6.6.1, in r²SCAN, RPBE and PBEsol, all on that one structure, with a cutoff of 450 eV, real-space projectors, Gaussian smearing of 0.15 eV, a shifted 3×3 mesh, and the Coulomb kernel cut off across the vacuum. The PAW files are Ni, Si_GW, B and H. Each energy is the difference of two self-consistent total energies, with and without the hole (ΔSCF). The hole is spherical and has no spin, and the rest of the core is frozen. The runs have no spin. The electron goes to the Fermi level. Our own classical correction, for a charge and its mirror image with the calculated dipole, takes out the repulsion of the hole's periodic images. Charges are Bader's, from critic2, and count the hole's own. They're only a rough guide to a shift, since a hole makes its atom's basin swell, and the border between two atoms of one element moves easily. So a species' gain of Bader electrons overstates what the hole draws from the slab, most of all where its atom is bonded to the surface. A bond here is a distance within about 0.4 Å of the sum of two covalent radii.", "scale": "The calculation gives only differences, so each functional is made to match one measured line of each element, which no shift depends on: B 1s at 199.98 eV in BCl3 gas (as given by Beach, 1985); Ni 2p3/2 at 852.8 eV from the Fermi level in NiAl (as given by Hsu et al., 1988); Si 2p3/2 at 107.1 eV in SiH4 gas (our estimate from the 107.3 eV that Ozaki et al., 2016 give for Si 2p, which we take for the doublet's centre).", "known_errors": "Our lab check was on faces of metals, clean and with atoms or small molecules. r²SCAN missed 19 measured shifts of the substrate's own top atoms by 0.07 eV on average, or 20% of their mean size (RPBE by 0.06 eV and PBEsol by 0.06 eV), and by 0.1 at most, and had the right sign in 15 of the 15 of 0.2 eV or more. It missed 34 binding energies by 0.20 eV on average, or 0.05% (RPBE by 0.26 eV and PBEsol by 0.27 eV), and by 0.7 at most. In a change of those from one species or surface to another it missed by 0.29 eV, or 23% of the changes' mean size. That met our own marks. It had no case like this one, with such a species on this sort of substrate, so these values' errors may be larger. The scale of Ni is set in a metallic crystal, and carries over to other materials less well. On such scales r²SCAN's binding energies of gases were off from measurements by -0.1 to +0.1 eV for Sn, -1.2 to -0.3 eV for Ti, -1.1 to -0.3 eV for Cr, +0.3 to +0.4 eV for Fe and +0.2 to +0.9 eV for Co (at most 0.3%), and no other element was tested. A distance between such a line and another element's has that error too, and shifts between like compounds should be surer. On the molecules by which we chose the PAW files, r²SCAN's shifts differed on average from those of all-electron PySCF, whose whole core relaxes, by 0.10 eV for B (3%; 5 molecules; 0.12 eV in the final-state part alone), 0.08 eV for Ni (8%; 3 molecules; 0.23 eV in the final-state part alone) and 0.18 eV for Si (7%; 6 molecules; 0.11 eV in the final-state part alone). In tests on Al, Cu or Ru, a line moved by 0.02 eV on average and 0.07 at most with the holes twice as far apart, at the same coverage (6 holes, in PBEsol); by 0.01 eV on average and 0.02 at most with a finer k-mesh (6 holes, in PBEsol); by 0.04 eV on average and 0.14 at most with a cutoff of 600 eV and exact projectors (6 holes, in r²SCAN). At the top of a tall species the holes' distance moved one by 0.11 eV. No thicker slab of a metal was tested. No shift of a surface species from a free molecule was checked against measurements, and such a one also has the error of the face's vacuum level. The lines are for this coverage, and include the field of the species in the other cells. In three PBEsol tests outside metals, a quarter of the coverage moved a line by 0.14 to 0.37 eV, or 14 to 27% of the species' change to the vacuum level. A line also depends on its structure: bonds 0.02 Å shorter moved one molecule's Hf 4f by 0.22 eV.", "substrate": {"about": "Its own lines are of a hole in a supercell of 96 atoms of the bulk crystal, at the slab's calculated lattice. The scales' crystals have lattices of their own, so even a pure metal's line can differ a little from the one that sets its scale.", "binding_energy_eV": {"Ni 2p3/2": {"r²SCAN": 853.74, "RPBE": 853.68, "PBEsol": 853.66}, "Si 2p3/2": {"r²SCAN": 99.57, "RPBE": 99.68, "PBEsol": 99.77}}, "clean_face's_work_function_eV": {"r²SCAN": 4.72, "RPBE": 4.54, "PBEsol": 4.73}, "work_function_with_the_species_in_r²SCAN_eV": 4.73}, "lines": [{"line": "B 1s", "atom": "B1", "which_is": "B in BH3, bonded to 3 H, and to Si and 2 Ni of the surface", "atoms_like_it_with_itself": 1, "bond_lengths_ang": {"H": [1.19, 1.27, 1.31], "surface Si": [2.05], "surface Ni": [2.12, 2.2]}, "height_over_the_clean_face's_outermost_heavy_atom_ang": 1.6, "binding_energy_eV": {"r²SCAN": 188.66, "RPBE": 189.03, "PBEsol": 188.94}, "shifts": [{"from": "free BH3's B bonded to 3 H", "eV": {"r²SCAN": -4.46, "RPBE": -4.65, "PBEsol": -4.52}, "initial-state_part_in_r²SCAN_eV": 0.35, "final-state_part_in_r²SCAN_eV": -4.81}], "in_r²SCAN": {"bader_charge_without_and_with_the_hole_e": [1.07, -0.62], "species'_gain_of_bader_electrons_with_the_hole": 0.91, "correction_for_the_hole's_images_already_included_eV": -0.01}}, {"line": "Ni 2p3/2", "atom": "Ni2", "which_is": "surface Ni bonded to H and 4 Si, and to B of the species", "atoms_like_it_with_itself": 1, "bond_lengths_ang": {"H": [1.75], "Si": [2.23, 2.3, 2.33, 2.35], "species B": [2.12]}, "height_over_the_clean_face's_outermost_heavy_atom_ang": 0.2, "binding_energy_eV": {"r²SCAN": 853.09, "RPBE": 853.06, "PBEsol": 853.05}, "shifts": [{"from": "the substrate's own line", "eV": {"r²SCAN": -0.64, "RPBE": -0.62, "PBEsol": -0.61}, "initial-state_part_in_r²SCAN_eV": -0.66, "final-state_part_in_r²SCAN_eV": 0.02}], "in_r²SCAN": {"bader_charge_without_and_with_the_hole_e": [-0.34, 0.02], "correction_for_the_hole's_images_already_included_eV": 0.0}}, {"line": "Si 2p3/2", "atom": "Si3", "which_is": "surface Si bonded to 4 Ni and Si, and to B of the species", "atoms_like_it_with_itself": 1, "bond_lengths_ang": {"Ni": [2.28, 2.3, 2.31, 2.37], "Si": [2.45], "species B": [2.05]}, "height_over_the_clean_face's_outermost_heavy_atom_ang": -0.1, "binding_energy_eV": {"r²SCAN": 99.97, "RPBE": 100.02, "PBEsol": 100.11}, "shifts": [{"from": "the substrate's own line", "eV": {"r²SCAN": 0.4, "RPBE": 0.34, "PBEsol": 0.34}, "initial-state_part_in_r²SCAN_eV": 0.34, "final-state_part_in_r²SCAN_eV": 0.06}], "in_r²SCAN": {"bader_charge_without_and_with_the_hole_e": [0.84, -0.16], "correction_for_the_hole's_images_already_included_eV": 0.0}}, {"line": "Ni 2p3/2", "atom": "Ni4", "which_is": "surface Ni bonded to 5 Si, and to B of the species", "atoms_like_it_with_itself": 1, "bond_lengths_ang": {"Si": [2.28, 2.36, 2.36, 2.37, 2.68], "species B": [2.2]}, "height_over_the_clean_face's_outermost_heavy_atom_ang": -0.1, "binding_energy_eV": {"r²SCAN": 853.12, "RPBE": 853.09, "PBEsol": 853.09}, "shifts": [{"from": "the substrate's own line", "eV": {"r²SCAN": -0.62, "RPBE": -0.59, "PBEsol": -0.58}, "initial-state_part_in_r²SCAN_eV": -0.59, "final-state_part_in_r²SCAN_eV": -0.03}], "in_r²SCAN": {"bader_charge_without_and_with_the_hole_e": [-0.23, 0.09], "correction_for_the_hole's_images_already_included_eV": 0.0}}], "agreement_of_the_functionals": {"shifts_whose_sign_they_agree_on": 4, "shifts_whose_sign_they_disagree_on": 0, "their_mean_span": "0.08 eV, or 5% of the shifts' mean size"}, "clean_face's_top_atoms'_binding_energies_in_r²SCAN_eV": ["Si bonded to 4 Ni and Si, 0.0 Å deep: 98.99", "Ni bonded to 4 Si, 0.0 Å deep: 852.90", "Si bonded to 5 Ni, 0.0 Å deep: 99.49", "Ni bonded to 5 Si, 0.1 Å deep: 852.82", "Ni bonded to 6 Si, 1.4 Å deep: 853.49", "Si bonded to 6 Ni and Si, 1.7 Å deep: 99.35", "Ni bonded to 6 Si, 2.0 Å deep: 853.55"], "structure": {"about": "In Å, with z along the outward normal. The atoms with lines are numbered, and the rest of the species and the slab's nearest atoms follow.", "cell_ang": [[10.179, 0.0, 0.0], [0.0, 11.095, 0.0], [0.0, 0.0, 20.0]], "atoms": ["B1 0.00 0.00 0.00", "Ni2 -1.51 -0.43 -1.42", "Si3 0.12 1.18 -1.67", "Ni4 0.98 -1.03 -1.68", "H -1.24 -0.08 0.27", "H 0.72 -0.50 0.81", "H 0.29 1.28 0.05", "Si -0.62 -1.31 -3.27", "Ni -1.44 2.22 -2.97", "Ni 1.11 2.80 -2.98", "Si -2.96 0.50 -3.00", "Si -2.30 -2.64 -1.60", "Si 2.07 0.57 -3.03", "Si 2.81 -2.52 -1.61", "Ni 1.14 -2.73 -3.53", "Ni -4.03 -1.07 -1.68", "Ni 3.55 -0.31 -1.59", "Si 0.32 -3.64 -1.59", "Ni 1.03 -0.52 -4.80", "Si 0.18 1.67 -4.80", "Ni -1.49 0.14 -4.85"]}, "run_times": ["the ground state of a slab in VASP, in PBEsol and then RPBE and then r²SCAN (84 atoms): 1,035 s on 16 vCPUs (AMD EPYC).", "a core hole of a slab in VASP, in PBEsol and then RPBE and then r²SCAN, 4 runs (84 atoms): 1,146 to 2,181 s each on 16 vCPUs (AMD EPYC, Intel Xeon)."]}